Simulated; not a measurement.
{"formula": "LiAcMgPt2", "space_group": "I-4m2", "property": "Bader charges", "method": {"name": "r²SCAN, with Bader's analysis of the density", "program": "our DFT code", "known_error": "In our tests on over 100 crystals, our DFT code's and VASP's mean charges of an element differed by 0.01 e in the median, and by about 0.3 e at most, in perchlorates, where our DFT code's match a calculation with all the electrons."}, "notes": ["A Bader charge is not an oxidation state: in a salt it's usually smaller, and in an alloy it also counts how the atoms share the space.", "Our own script averages the atoms' charges, and gives any maximum of the density on a bond between two like atoms of a non-metal or metalloid to those atoms.", "Electrons between the atoms, as in an electride, count as an atom's unless the density has a maximum there.", "The values leave out spin–orbit coupling."], "values": {"mean_charges_e": {"Li": 0.85, "Ac": 1.73, "Mg": 1.49, "Pt": -2.04}, "mean_basin_volumes_Å3": {"Li": 3.5, "Ac": 24.5, "Mg": 7.1, "Pt": 35.3}}, "structure": {"cell": {"a": 4.112, "c": 12.492}, "sites": [["Li", "2a", 0, 0, 0], ["Ac", "2c", 0, 0.5, 0.25], ["Mg", "2b", 0, 0, 0.5], ["Pt", "4f", 0, 0.5, 0.6393]], "relaxed_in": "r²SCAN", "starting_structure": "a calculated one from the Alexandria database"}, "ground_state": {"method": "r²SCAN", "program": "our DFT code", "energy_above_hull_meV_per_atom": 0, "magnetic_order": "none"}, "run_times": {"this_property": ["Our DFT code, r²SCAN single point with Bader charges (5 atoms, 800 k-points): 36 s on 4 vCPUs (Intel Xeon)."]}}